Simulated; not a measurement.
{"formula": "LaPdIn", "space_group": "P-62m", "property": "phonon spectrum", "method": {"name": "harmonic phonons by finite displacements in r²SCAN", "program": "The DFT code for the forces and phonopy 4.13 for the interpolation, with our own scripts for the force constants and sums", "known_error": "In our tests on crystals that r²SCAN makes metals without moments, the entropy at 298 K was typically 2% from the measured one and at worst 13% too low (13 crystals), the highest optical frequency at Γ, without any longitudinal shift, typically 4% and at worst 14% (14), and the zone's boundary wasn't tested."}, "notes": ["The force constants are from frozen waves at 6 distinct wavevectors, on a superlattice that is at least 15 Å across.", "The electrons are smeared by 0.15 eV, which weakens any anomaly that comes from the Fermi surface.", "The sums over the modes are given whether or not the crystal survives to each temperature, and leave out anharmonicity, thermal expansion and the electrons' part.", "The k-points can move a metal's low modes far: in our tests a denser mesh raised one by half in one metal, and made a large imaginary one real in another.", "An instability that the Fermi surface causes between the calculated wavevectors could be missed, as could a weak one to a uniform strain.", "The Debye temperature is that of a Debye spectrum with the same mean frequency, and can lie far from the usual one, which rests on the sound waves.", "The dispersion's lines are in the reciprocal axes of the conventional cell, and run from Γ up to the wave that doubles the primitive cell. A point with * is interpolated, which is least sure for the lowest branches, and can make a real mode imaginary."], "structure": {"cell": {"a": 7.789, "c": 4.147}, "sites": [["La", "3f", 0.4146, 0, 0], ["Pd", "1a", 0, 0, 0], ["Pd", "2d", "1/3", "2/3", 0.5], ["In", "3g", 0.7552, 0, 0.5]], "relaxed_in": "r²SCAN", "starting_structure": "a calculated one from the Open Quantum Materials Database"}, "values": {"has_imaginary_modes": false, "highest_frequency_cm-1": 169, "optical_frequencies_at_gamma_cm-1": [64, 64, 81, 81, 81, 82, 84, 84, 86, 88, 93, 93, 96, 96, 108, 108, 113, 125, 125, 132, 132, 138, 143, 157], "frequencies_at_zone_boundary_cm-1": {"M": [41, 44, 50, 56, 63, 72, 74, 77, 80, 82, 85, 88, 91, 94, 96, 100, 101, 109, 109, 113, 117, 119, 123, 134, 137, 140, 156], "A": [46, 46, 72, 72, 73, 73, 75, 78, 80, 80, 84, 84, 88, 94, 94, 98, 99, 104, 104, 107, 108, 115, 132, 132, 142, 142, 166], "L": [51, 51, 66, 66, 66, 70, 75, 76, 77, 79, 81, 82, 86, 92, 94, 94, 103, 105, 108, 108, 121, 127, 129, 132, 134, 139, 168]}, "dispersion_cm-1": {"(ζ, 0, 0)": {"ζ = 0": [0, 0, 0, 64, 64, 81, 81, 81, 82, 84, 84, 86, 87, 93, 93, 96, 96, 108, 108, 113, 125, 125, 132, 132, 138, 143, 157], "ζ = 1/4*": [22, 28, 45, 60, 65, 73, 73, 77, 79, 85, 87, 88, 92, 93, 94, 98, 100, 104, 111, 117, 118, 121, 132, 133, 135, 142, 157], "ζ = 1/2": [41, 44, 50, 56, 63, 72, 74, 77, 80, 82, 85, 88, 91, 94, 96, 100, 101, 109, 109, 113, 117, 119, 123, 134, 137, 140, 156]}, "(ζ, ζ, 0)": {"ζ = 0": [0, 0, 0, 64, 64, 81, 81, 81, 82, 84, 84, 86, 87, 93, 93, 96, 96, 108, 108, 113, 125, 125, 132, 132, 138, 143, 157], "ζ = 1/3*": [49, 49, 51, 56, 62, 62, 75, 75, 84, 86, 86, 87, 95, 96, 96, 100, 100, 103, 115, 116, 116, 117, 117, 134, 139, 139, 156], "ζ = 1/2": [41, 44, 50, 56, 63, 72, 74, 77, 80, 82, 85, 88, 91, 94, 96, 100, 101, 109, 109, 113, 117, 119, 123, 134, 137, 140, 156]}, "(0, 0, ζ)": {"ζ = 0": [0, 0, 0, 64, 64, 81, 81, 81, 82, 84, 84, 86, 87, 93, 93, 96, 96, 108, 108, 113, 125, 125, 132, 132, 138, 143, 157], "ζ = 1/4": [41, 41, 57, 65, 65, 75, 78, 78, 78, 85, 85, 88, 88, 89, 90, 90, 91, 106, 113, 113, 126, 127, 127, 134, 137, 137, 161], "ζ = 1/2": [46, 46, 72, 72, 73, 73, 75, 78, 80, 80, 84, 84, 88, 94, 94, 98, 99, 104, 104, 107, 108, 115, 132, 132, 142, 142, 166]}}, "density_of_states": {"bin_width_cm-1": 10, "percent_of_modes": [0, 0, 1, 2, 3, 6, 7, 13, 16, 12, 8, 8, 8, 11, 1, 1, 2]}, "mean_frequency_cm-1": 95, "mean_frequency_by_element_cm-1": {"La": 92, "Pd": 90, "In": 103}, "debye_temperature_of_the_mean_frequency_K": 182, "widest_gap_cm-1": 13, "branch_groups": [{"branches": 26, "range_cm-1": [0, 143], "kinetic_energy_percent": {"La": 34, "In": 33, "Pd": 33}}, {"branches": 1, "range_cm-1": [156, 169], "kinetic_energy_percent": {"Pd": 54, "In": 43}}], "zero_point_energy_meV_per_atom": 17.6, "vibrational_free_energy_meV_per_atom": {"50 K": 16, "100 K": 9, "200 K": -22, "298 K": -64, "600 K": -238, "1000 K": -530}, "vibrational_entropy_J_per_K_mol_atoms": {"50 K": 8.1, "100 K": 20.6, "200 K": 36.4, "298 K": 46.1, "600 K": 63.4, "1000 K": 76.1}, "isochoric_heat_capacity_J_per_K_mol_atoms": {"50 K": 14.1, "100 K": 21.2, "200 K": 23.9, "298 K": 24.5, "600 K": 24.8, "1000 K": 24.9}, "isochoric_specific_heat_at_298_K_J_per_g_K": 0.204, "mean_on_site_force_constant_N_per_m": {"La": 76, "Pd": 55, "In": 79}, "rms_displacement_along_one_axis_at_298_K_Å": {"La": 0.1, "Pd": 0.111, "In": 0.102}, "rms_displacement_along_one_axis_at_0_K_Å": {"La": 0.039, "Pd": 0.044, "In": 0.041}, "rms_displacement_by_axis_at_298_K_Å": {"La": {"c": 0.098, "perpendicular to c": 0.1}, "Pd": {"c": 0.108, "perpendicular to c": 0.113}, "In": {"c": 0.108, "perpendicular to c": 0.1}}}, "measured": ["Measured: Debye temperature 195 K (hexagonal ZrNiAl-type, ceramic, calorimetric, low-temperature specific heat)."], "ground_state": {"method": "r²SCAN", "program": "dft", "energy_above_hull_meV_per_atom": 0, "magnetic_order": "none"}, "notes_on_the_results": {"notes": ["The zone's boundary is listed only where a wave doubles the cell. The softest mode there has 42% of its kinetic energy on La, 30% on Pd and 28% on In, and moves the atoms mostly perpendicular to c."]}, "run_times": {"this_property": ["r²SCAN single point (9 atoms, 576 k-points): 42 s on 4 vCPUs (AMD EPYC).", "r²SCAN single point, 39 runs: from 42 s (9 atoms, 576 k-points) to 5.2 min (36 atoms, 144 k-points) on 16 vCPUs, summing to 87 min.", "phonopy, phonon spectrum and thermal properties from given force constants (9 atoms): 2 s on 4 vCPUs (AMD EPYC).", "phonopy, phonon density of states from given force constants (9 atoms): 1 s on 4 vCPUs (AMD EPYC).", "phonopy, phonon dispersion from given force constants (9 atoms): 1 s on 4 vCPUs (AMD EPYC).", "Together these used 23 vCPU-hours."]}}